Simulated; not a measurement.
{"formula": "CaPd3V4O12", "space_group": "R-3", "property": "magnetic ground state among collinear orders", "method": {"name": "r²SCAN+U (U = 1 eV on V)", "program": "dft", "known_error": "On oxides and halides with a U in our tests, it told rightly whether a magnet has a net moment or is an antiferromagnet in 158 of 184, missed measured ordered moments by 0.3 μB on average, and gave an order to 10 of 11 that really have none. Its competing phases and elements may have used one too. Put on one zero, their energies agreed within 0.13 meV per atom in nine of ten, but about one magnetic run in fifty ended in another state."}, "notes": ["The moments are spins alone, and a site's is that within a sphere whose radius is about 0.4 of its atom's shortest bond.", "A label such as V1 counts that element's sites, in the structure's order.", "The polarisation is averaged over about 0.1 eV.", "The measured crystal that matches it was made under high pressure, and may be only metastable at normal pressure.", "A U can give moments to a compound with one d electron that really has none, as it does the metal SrVO₃, and VO₂, whose ions really pair.", "With a U, an order of the d orbitals can distort a crystal far more than it really does."], "caution": "Some of these results are doubtful; see the notes after them.", "values": {"magnetic_order": "ferromagnetic", "kind_of_order_is_decided_in_this_method": true, "net_moment_μB_per_formula_unit": 4.0, "magnetisation_T": 0.23, "site_moments_μB": {"V1": 0.86, "V2": 0.88, "O1": -0.04, "O2": -0.05}, "spin_polarisation_at_fermi_level_percent": 89, "whole_band_gap_of_the_insulating_spin_eV": 0.78, "list_of_orders": [{"order": "parallel spins", "energy_meV_per_magnetic_atom": 0}, {"order": "spins opposed in 1/3 of the V1–V2 pairs at 3.71 Å, 1/3 of the V2–V2 pairs at 3.71 Å and 2/3 of the V1–V2 pairs at 5.26 Å", "energy_meV_per_magnetic_atom": 12.1}, {"order": "spins opposed in 1/3 of the V1–V2 pairs at 3.71 Å, 1/3 of the V2–V2 pairs at 3.71 Å and 1/3 of the V1–V2 pairs at 5.26 Å", "energy_meV_per_magnetic_atom": 14.9}, {"order": "spins opposed in all of the V1–V2 pairs at 3.71 Å, all of the V2–V2 pairs at 3.71 Å and none of the V1–V2 pairs at 5.26 Å", "energy_meV_per_magnetic_atom": 37}]}, "structure": {"cell": {"a": 10.525, "c": 6.373}, "sites": [["Ca", "3a", 0, 0, 0], ["Pd", "9e", 0.5, 0, 0], ["V", "3b", 0, 0, 0.5], ["V", "9d", 0.5, 0, 0.5], ["O", "18f", 0.0211, 0.1568, 0.6836], ["O", "18f", 0.0421, 0.2605, 0.0683]], "relaxed_in": "r²SCAN+U (U = 1 eV on V)", "starting_structure": "a measured one from the Crystallography Open Database"}, "ground_state": {"method": "r²SCAN+U", "program": "dft", "energy_above_hull_meV_per_atom": 112}, "notes_on_the_results": {"notes": ["By their coarse meshes of k-points, the list's energies can be several meV off.", "The crystal's relaxation began in space group Im-3 with 20 atoms in the primitive cell, and didn't keep that symmetry.", "The pairs that O bridges at over 140° are V–O–V at 3.71 Å (143 to 145°).", "This is the lowest state found from 14 collinear starts. The list's distances and energies, per V, are from rougher runs with fewer k-points, on the structure relaxed from parallel spins. With the two compared states relaxed and with the full k-points, the best other state lies 11.5 meV per V higher. The list leaves out further states, from +16.6 up.", "The electrons with a U may settle in several states, and this is the lowest that a search found in this cell. The orbitals with a U have less symmetry than the starting structure, and the atoms were free to follow. A run that starts from free atoms' orbitals, with high parallel spins, ends instead in another metallic state. That lies 9 meV per atom above the lowest state that a search of the orbitals finds, with both on a starting guess that a learned potential had relaxed and DFT hadn't.", "It is a half-metal, with its gap in the minority spin. The polarisation's average reaches an edge of that gap, so the polarisation isn't a half-metal's 100% in the other spin, and the crystal may only be near one.", "The crystal comes out as a metal with its U, which suits insulators: a U favours moments, and an order of charges or orbitals that would open a gap can be missed."]}}